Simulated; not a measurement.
{"material": "amorphous Ca₀.₈La₀.₂O₁.₁ on Si", "family": "amorphous insulators on silicon, germanium and other cubic channels", "design": {"channel": "Si", "host": "Ca", "guest": "La", "share": 0.2, "nitrogen": 0}, "what": "one periodic stack of amorphous Ca₀.₈La₀.₂O₁.₁ and Si(001), with two interfaces", "formula": "Ca48La12O82Si88", "method": "A stack is periodic, with two abrupt interfaces on Si(001), and has no native oxide, interlayer, hydrogen or fixed charge. The insulator has just enough extra anions to take the electrons of the faces' cut bonds. The insulator was melted and quenched between the faces by the learned potential PET-MAD, with every mass set to 25 u, under restraints that keep the channel whole, its back bonds free of anions, the anions apart and the film unpolarised. Then r²SCAN relaxed it for up to about eight steps at one k-point, with the channel's inner planes held, and lined up the two sides by the potentials at their atoms. The insulator's edges are medians over 6 cells of the glass alone, which PET-MAD quenched and r²SCAN relaxed. They are from PBE0 with 1/ε∞ of exact exchange, in one snapshot of PET-MAD's zero-point and 300 K vibrations. The channel's edges are HSE06's at r²SCAN's lattice, with the valence edge raised as spin–orbit coupling raises r²SCAN's. The code is our DFT code, but for the channel's lattice and spin–orbit shift and the glass's ε∞, which are VASP's.", "check_against_measurements": {"summary": "This method failed its check, against internal photoemission from one group on 12 channels and photoemission from seven groups on silicon. Between channels, a change in the insulator's conduction edge over the channel's valence edge was 0.68 eV off (root mean square), where 0.5 was allowed and predicting no change gives 0.70. A change of insulator was 0.69 eV off for electrons, against 0.64, and 0.87 for holes, against 0.92. Without silica, both were about twice as far off as predicting no change. Against internal photoemission, the conduction edges of insulators other than silica lay 0.5 eV too low on silicon, on average, and 0.5 eV too high on germanium. Barriers for holes were 0.7 eV too high on average, and Al₂O₃'s and HfO₂'s on silicon 0.9 to 2.3 eV too high. Nine of the alloy channels weren't compared, SiGe among them. The channel's gap, which the barrier for electrons subtracts, is unchecked, as are the density, the permittivity and the bonds.", "properties": {}}, "caveats": ["The potential feels no long-range field, and it sets where the ions near the interface end up, and so the interface's dipole. Melting eight pairs again in r²SCAN moved their mean barriers by up to 0.7 eV, and the standard errors leave that out.", "A stack has a gap if r²SCAN gives it over 0.3 eV at its one k-point. The others are averaged in, and the mean is unsound if they are the majority.", "By our own rule, a cell is partly crystallised if its cations' strongest Bragg peak is over half a perfect crystal's. Glassy ones have 0.15 to 0.4 of it, and some lie between.", "The hybrid's gaps of these glasses can miss those of real films by about 2 eV either way. Silica's is 9.9 eV against a measured 8.9 (Afanas'ev and Stesmans, 2000)."], "this_stack": {"electron_barrier_ev": 1.07, "hole_barrier_ev": 2.49, "r2scan_gap_at_one_k_point_ev": 1.08}, "mean_of_all_stacks": {"electron_barrier_ev": 1.241, "hole_barrier_ev": 2.318, "percent_with_a_gap": 90.0}, "partly_crystallised": false, "strongest_bragg_peak_of_the_cations": 0.25, "mean_atom_of_the_channel_faces": {"bonds_to_insulator_anions": 2.0, "bonds_to_insulator_cations": 0.0, "bonds_along_the_face": 0.0, "share_with_under_four_bonds": 0.0}, "largest_force_left_ev_angstrom": 0.167, "quench_ps": 14.1, "structure_from_learned_potential": {"lattice_angstrom": [[10.88, 0.0, 0.0], [0.0, 10.88, 0.0], [0.0, 0.0, 36.573]], "sites_fractional": [["Si", 0.9824, 0.9995, 0.3754], ["Si", 0.2812, 0.2818, 0.3736], ["Si", 0.9844, 0.4803, 0.3727], ["Si", 0.2567, 0.7745, 0.3705], ["Si", 0.4693, 0.9758, 0.3757], ["Si", 0.7651, 0.2724, 0.377], ["Si", 0.4937, 0.4913, 0.3697], ["Si", 0.7819, 0.7773, 0.3748], ["Si", 0.1276, 0.3746, 0.3356], ["Si", 0.3767, 0.1266, 0.3371], ["Si", 0.1227, 0.8907, 0.3351], ["Si", 0.3738, 0.6311, 0.3353], ["Si", 0.6311, 0.3755, 0.3353], ["Si", 0.8685, 0.1304, 0.3371], ["Si", 0.6245, 0.8765, 0.3393], ["Si", 0.8806, 0.6308, 0.3363], ["Si", 0.0002, 0.2484, 0.2986], ["Si", 0.2517, 0.0071, 0.2977], ["Si", 0.0046, 0.7542, 0.2981], ["Si", 0.2502, 0.5027, 0.298], ["Si", 0.5033, 0.2494, 0.2985], ["Si", 0.747, 0.0012, 0.2994], ["Si", 0.5038, 0.7521, 0.2987], ["Si", 0.7535, 0.5043, 0.2983], ["Si", 0.125, 0.125, 0.2603], ["Si", 0.375, 0.375, 0.2603], ["Si", 0.125, 0.625, 0.2603], ["Si", 0.375, 0.875, 0.2603], ["Si", 0.625, 0.125, 0.2603], ["Si", 0.875, 0.375, 0.2603], ["Si", 0.625, 0.625, 0.2603], ["Si", 0.875, 0.875, 0.2603], ["Si", 0.0, 0.0, 0.2231], ["Si", 0.25, 0.25, 0.2231], ["Si", 0.0, 0.5, 0.2231], ["Si", 0.25, 0.75, 0.2231], ["Si", 0.5, 0.0, 0.2231], ["Si", 0.75, 0.25, 0.2231], ["Si", 0.5, 0.5, 0.2231], ["Si", 0.75, 0.75, 0.2231], ["Si", 0.125, 0.375, 0.1859], ["Si", 0.375, 0.125, 0.1859], ["Si", 0.125, 0.875, 0.1859], ["Si", 0.375, 0.625, 0.1859], ["Si", 0.625, 0.375, 0.1859], ["Si", 0.875, 0.125, 0.1859], ["Si", 0.625, 0.875, 0.1859], ["Si", 0.875, 0.625, 0.1859], ["Si", 0.0, 0.25, 0.1487], ["Si", 0.25, 0.0, 0.1487], ["Si", 0.0, 0.75, 0.1487], ["Si", 0.25, 0.5, 0.1487], ["Si", 0.5, 0.25, 0.1487], ["Si", 0.75, 0.0, 0.1487], ["Si", 0.5, 0.75, 0.1487], ["Si", 0.75, 0.5, 0.1487], ["Si", 0.125, 0.125, 0.1116], ["Si", 0.375, 0.375, 0.1116], ["Si", 0.125, 0.625, 0.1116], ["Si", 0.375, 0.875, 0.1116], ["Si", 0.625, 0.125, 0.1116], ["Si", 0.875, 0.375, 0.1116], ["Si", 0.625, 0.625, 0.1116], ["Si", 0.875, 0.875, 0.1116], ["Si", 0.9983, 0.0022, 0.073], ["Si", 0.2482, 0.2533, 0.0732], ["Si", 0.0012, 0.5012, 0.0748], ["Si", 0.2491, 0.7507, 0.0744], ["Si", 0.5015, 0.9998, 0.0739], ["Si", 0.7504, 0.2509, 0.0744], ["Si", 0.5002, 0.4997, 0.0732], ["Si", 0.7514, 0.7505, 0.0731], ["Si", 0.1257, 0.3837, 0.0355], ["Si", 0.3767, 0.1289, 0.0371], ["Si", 0.1251, 0.8757, 0.0366], ["Si", 0.3718, 0.6249, 0.0363], ["Si", 0.6311, 0.3777, 0.0362], ["Si", 0.8749, 0.1313, 0.0351], ["Si", 0.6308, 0.8789, 0.035], ["Si", 0.8829, 0.6274, 0.0369], ["Si", 0.9813, 0.2803, 0.9989], ["Si", 0.2699, 0.9839, 0.001], ["Si", 0.0185, 0.7372, 0.9978], ["Si", 0.2264, 0.5292, 0.9963], ["Si", 0.5204, 0.2355, 0.0002], ["Si", 0.7299, 0.0305, 0.9964], ["Si", 0.4806, 0.7696, 0.0015], ["Si", 0.7773, 0.4874, 0.9998], ["O", 0.3644, 0.8699, 0.3877], ["Ca", 0.4148, 0.4087, 0.552], ["Ca", 0.8811, 0.8539, 0.7048], ["Ca", 0.4483, 0.8534, 0.6789], ["O", 0.7391, 0.287, 0.8815], ["O", 0.44, 0.4689, 0.8854], ["O", 0.2078, 0.539, 0.6419], ["O", 0.224, 0.1443, 0.745], ["Ca", 0.771, 0.6087, 0.7733], ["Ca", 0.3812, 0.144, 0.4526], ["O", 0.8778, 0.3746, 0.3847], ["O", 0.0598, 0.2392, 0.4856], ["O", 0.5107, 0.0334, 0.4141], ["O", 0.8907, 0.1737, 0.5574], ["La", 0.7444, 0.0606, 0.8805], ["Ca", 0.526, 0.7881, 0.7609], ["O", 0.3666, 0.8445, 0.5502], ["O", 0.4027, 0.316, 0.4931], ["O", 0.1245, 0.6356, 0.9844], ["La", 0.3936, 0.4765, 0.453], ["O", 0.5765, 0.101, 0.4943], ["O", 0.6174, 0.127, 0.9879], ["La", 0.6173, 0.4364, 0.8435], ["O", 0.6191, 0.3469, 0.5603], ["Ca", 0.5402, 0.2282, 0.608], ["La", 0.7337, 0.0312, 0.5443], ["Ca", 0.2997, 0.665, 0.5979], ["O", 0.958, 0.7747, 0.6508], ["O", 0.1142, 0.9457, 0.8205], ["Ca", 0.3541, 0.5774, 0.7932], ["O", 0.4651, 0.0748, 0.6571], ["O", 0.7204, 0.5542, 0.9645], ["Ca", 0.9141, 0.898, 0.8206], ["O", 0.1735, 0.0604, 0.5626], ["Ca", 0.288, 0.5605, 0.6983], ["O", 0.6265, 0.8125, 0.648], ["Ca", 0.5162, 0.7265, 0.8634], ["O", 0.427, 0.9472, 0.7334], ["O", 0.1365, 0.0804, 0.6511], ["O", 0.3127, 0.8355, 0.6346], ["O", 0.5757, 0.5203, 0.4904], ["La", 0.6892, 0.0325, 0.655], ["O", 0.8118, 0.4606, 0.8177], ["O", 0.3081, 0.6325, 0.4829], ["La", 0.7364, 0.7765, 0.9323], ["O", 0.0412, 0.229, 0.9614], ["Ca", 0.5258, 0.4277, 0.7418], ["Ca", 0.5296, 0.8397, 0.5903], ["O", 0.3424, 0.2814, 0.5962], ["La", 0.0414, 0.0327, 0.4803], ["O", 0.8759, 0.3809, 0.9847], ["Ca", 0.1056, 0.1178, 0.8552], ["O", 0.8324, 0.9755, 0.4856], ["O", 0.6039, 0.2454, 0.7281], ["O", 0.7155, 0.4873, 0.724], ["O", 0.5171, 0.7233, 0.9606], ["Ca", 0.0488, 0.0987, 0.7114], ["La", 0.5188, 0.5011, 0.9398], ["Ca", 0.165, 0.3369, 0.7489], ["O", 0.7199, 0.2509, 0.6415], ["O", 0.3082, 0.7751, 0.7912], ["O", 0.0392, 0.2973, 0.8335], ["O", 0.2781, 0.4788, 0.9573], ["Ca", 0.6909, 0.0442, 0.4451], ["Ca", 0.2669, 0.8182, 0.455], ["O", 0.8933, 0.6075, 0.4807], ["Ca", 0.3093, 0.0403, 0.6128], ["Ca", 0.9996, 0.0149, 0.948], ["Ca", 0.6606, 0.6487, 0.6882], ["Ca", 0.3097, 0.3594, 0.8493], ["Ca", 0.0826, 0.2453, 0.5473], ["O", 0.8903, 0.8817, 0.3867], ["O", 0.5301, 0.0461, 0.5787], ["O", 0.5483, 0.5345, 0.4089], ["Ca", 0.8241, 0.7796, 0.6032], ["O", 0.237, 0.2269, 0.889], ["O", 0.9668, 0.2751, 0.7404], ["O", 0.5839, 0.8921, 0.8991], ["O", 0.6622, 0.6095, 0.8906], ["O", 0.9513, 0.8761, 0.5586], ["O", 0.0201, 0.067, 0.4134], ["Ca", 0.0243, 0.5716, 0.6083], ["O", 0.4696, 0.5965, 0.5704], ["O", 0.1819, 0.7295, 0.4059], ["O", 0.0382, 0.508, 0.4131], ["O", 0.9528, 0.6939, 0.8048], ["O", 0.2411, 0.2482, 0.4151], ["O", 0.8384, 0.8376, 0.878], ["Ca", 0.4017, 0.8934, 0.9275], ["Ca", 0.1532, 0.8512, 0.5444], ["Ca", 0.0402, 0.2886, 0.4283], ["O", 0.8481, 0.0563, 0.6962], ["O", 0.469, 0.6462, 0.7149], ["O", 0.7237, 0.231, 0.4174], ["Ca", 0.2575, 0.2456, 0.9466], ["O", 0.137, 0.6435, 0.5605], ["O", 0.762, 0.718, 0.4145], ["Ca", 0.8745, 0.2539, 0.7992], ["O", 0.6748, 0.7812, 0.5471], ["La", 0.2016, 0.323, 0.6395], ["O", 0.3187, 0.3592, 0.7022], ["O", 0.9494, 0.1093, 0.8962], ["Ca", 0.2111, 0.5779, 0.9026], ["O", 0.7869, 0.9862, 0.6055], ["O", 0.3212, 0.7572, 0.8914], ["O", 0.0775, 0.8026, 0.4824], ["O", 0.0841, 0.8834, 0.7255], ["O", 0.9573, 0.8031, 0.9631], ["La", 0.9353, 0.3285, 0.8989], ["O", 0.1858, 0.5425, 0.7539], ["O", 0.8087, 0.0726, 0.8228], ["Ca", 0.7243, 0.5536, 0.4471], ["Ca", 0.1328, 0.866, 0.6636], ["Ca", 0.6716, 0.5603, 0.5552], ["O", 0.3782, 0.8795, 0.9915], ["Ca", 0.4708, 0.7038, 0.5186], ["O", 0.2284, 0.0279, 0.9604], ["Ca", 0.039, 0.4982, 0.8223], ["O", 0.0396, 0.3572, 0.6013], ["O", 0.7255, 0.7662, 0.7347], ["O", 0.8229, 0.5576, 0.5948], ["Ca", 0.9884, 0.0389, 0.5974], ["Ca", 0.0963, 0.6007, 0.5029], ["O", 0.4628, 0.2965, 0.964], ["O", 0.7843, 0.9913, 0.957], ["La", 0.4169, 0.1533, 0.7143], ["O", 0.2262, 0.5546, 0.8405], ["Ca", 0.203, 0.7776, 0.8428], ["Ca", 0.6102, 0.3013, 0.5011], ["Ca", 0.3913, 0.0407, 0.5308], ["Ca", 0.8252, 0.3377, 0.5936], ["Ca", 0.1074, 0.7236, 0.7643], ["Ca", 0.2459, 0.9598, 0.7684], ["O", 0.0042, 0.5272, 0.8855], ["O", 0.4513, 0.3903, 0.8013], ["O", 0.5767, 0.6411, 0.8074], ["O", 0.2679, 0.0051, 0.4796], ["Ca", 0.859, 0.7849, 0.5109], ["La", 0.7863, 0.2958, 0.7028], ["Ca", 0.8496, 0.6382, 0.8608], ["Ca", 0.9837, 0.7074, 0.4302], ["O", 0.386, 0.3896, 0.3831]]}, "structure_after_r2scan": {"lattice_angstrom": [[10.88, 0.0, 0.0], [0.0, 10.88, 0.0], [0.0, 0.0, 36.573]], "sites_fractional": [["Si", 0.9758, 0.9959, 0.3758], ["Si", 0.2765, 0.2762, 0.371], ["Si", 0.987, 0.4754, 0.3727], ["Si", 0.2558, 0.7771, 0.3728], ["Si", 0.4761, 0.9719, 0.3724], ["Si", 0.7648, 0.2708, 0.3768], ["Si", 0.488, 0.4908, 0.3682], ["Si", 0.7803, 0.769, 0.3739], ["Si", 0.1248, 0.3716, 0.3342], ["Si", 0.3775, 0.1232, 0.3358], ["Si", 0.1204, 0.889, 0.3365], ["Si", 0.3678, 0.6324, 0.3358], ["Si", 0.6306, 0.3763, 0.3354], ["Si", 0.866, 0.1279, 0.337], ["Si", 0.6262, 0.8692, 0.3373], ["Si", 0.8836, 0.6273, 0.336], ["Si", 0.9972, 0.2458, 0.298], ["Si", 0.2493, 0.004, 0.2977], ["Si", 0.005, 0.754, 0.2982], ["Si", 0.2493, 0.5018, 0.2977], ["Si", 0.5033, 0.2497, 0.2982], ["Si", 0.7468, 0.999, 0.2987], ["Si", 0.5003, 0.7488, 0.2981], ["Si", 0.7539, 0.5032, 0.2982], ["Si", 0.125, 0.125, 0.2603], ["Si", 0.375, 0.375, 0.2603], ["Si", 0.125, 0.625, 0.2603], ["Si", 0.375, 0.875, 0.2603], ["Si", 0.625, 0.125, 0.2603], ["Si", 0.875, 0.375, 0.2603], ["Si", 0.625, 0.625, 0.2603], ["Si", 0.875, 0.875, 0.2603], ["Si", 0.0, 0.0, 0.2231], ["Si", 0.25, 0.25, 0.2231], ["Si", 0.0, 0.5, 0.2231], ["Si", 0.25, 0.75, 0.2231], ["Si", 0.5, 0.0, 0.2231], ["Si", 0.75, 0.25, 0.2231], ["Si", 0.5, 0.5, 0.2231], ["Si", 0.75, 0.75, 0.2231], ["Si", 0.125, 0.375, 0.1859], ["Si", 0.375, 0.125, 0.1859], ["Si", 0.125, 0.875, 0.1859], ["Si", 0.375, 0.625, 0.1859], ["Si", 0.625, 0.375, 0.1859], ["Si", 0.875, 0.125, 0.1859], ["Si", 0.625, 0.875, 0.1859], ["Si", 0.875, 0.625, 0.1859], ["Si", 0.0, 0.25, 0.1487], ["Si", 0.25, 0.0, 0.1487], ["Si", 0.0, 0.75, 0.1487], ["Si", 0.25, 0.5, 0.1487], ["Si", 0.5, 0.25, 0.1487], ["Si", 0.75, 0.0, 0.1487], ["Si", 0.5, 0.75, 0.1487], ["Si", 0.75, 0.5, 0.1487], ["Si", 0.125, 0.125, 0.1116], ["Si", 0.375, 0.375, 0.1116], ["Si", 0.125, 0.625, 0.1116], ["Si", 0.375, 0.875, 0.1116], ["Si", 0.625, 0.125, 0.1116], ["Si", 0.875, 0.375, 0.1116], ["Si", 0.625, 0.625, 0.1116], ["Si", 0.875, 0.875, 0.1116], ["Si", 0.9994, 0.9997, 0.0733], ["Si", 0.25, 0.251, 0.0735], ["Si", 0.0004, 0.5016, 0.0748], ["Si", 0.2492, 0.7498, 0.0744], ["Si", 0.5014, 0.9982, 0.0739], ["Si", 0.7493, 0.2501, 0.0741], ["Si", 0.5001, 0.4986, 0.0732], ["Si", 0.7515, 0.7495, 0.073], ["Si", 0.1268, 0.3819, 0.0367], ["Si", 0.3748, 0.1237, 0.0367], ["Si", 0.1234, 0.8721, 0.0361], ["Si", 0.3702, 0.6215, 0.0364], ["Si", 0.626, 0.3741, 0.0355], ["Si", 0.8723, 0.1244, 0.0359], ["Si", 0.628, 0.8747, 0.0349], ["Si", 0.8798, 0.6253, 0.0361], ["Si", 0.9836, 0.2729, 0.0022], ["Si", 0.2696, 0.9774, 0.0003], ["Si", 0.0175, 0.7328, 0.997], ["Si", 0.2249, 0.5253, 0.9966], ["Si", 0.5171, 0.2283, 0.9993], ["Si", 0.7268, 0.024, 0.9965], ["Si", 0.4793, 0.7634, 0.0011], ["Si", 0.775, 0.4812, 0.9997], ["O", 0.3688, 0.8718, 0.3851], ["Ca", 0.3849, 0.3796, 0.5454], ["Ca", 0.8465, 0.8151, 0.7047], ["Ca", 0.4013, 0.8154, 0.672], ["O", 0.6986, 0.2789, 0.8887], ["O", 0.409, 0.4446, 0.8864], ["O", 0.1688, 0.5006, 0.6451], ["O", 0.1869, 0.1077, 0.7354], ["Ca", 0.7344, 0.5767, 0.7705], ["Ca", 0.3773, 0.1185, 0.4457], ["O", 0.8785, 0.3721, 0.3845], ["O", 0.0477, 0.234, 0.4878], ["O", 0.5257, 0.029, 0.41], ["O", 0.8619, 0.144, 0.5546], ["La", 0.7291, 0.0585, 0.8832], ["Ca", 0.4851, 0.7572, 0.7551], ["O", 0.3466, 0.8191, 0.5316], ["O", 0.3928, 0.2816, 0.4885], ["O", 0.1227, 0.6304, 0.984], ["La", 0.3752, 0.4426, 0.4487], ["O", 0.5709, 0.0749, 0.4903], ["O", 0.62, 0.1254, 0.9867], ["La", 0.5879, 0.4141, 0.8435], ["O", 0.5874, 0.3132, 0.5581], ["Ca", 0.4994, 0.1958, 0.6045], ["La", 0.6978, 0.0024, 0.54], ["Ca", 0.2747, 0.5989, 0.6006], ["O", 0.9128, 0.7238, 0.6521], ["O", 0.0917, 0.9284, 0.8202], ["Ca", 0.3277, 0.5519, 0.7944], ["O", 0.4208, 0.0432, 0.651], ["O", 0.7266, 0.5339, 0.9608], ["Ca", 0.8952, 0.8745, 0.8207], ["O", 0.1408, 0.0281, 0.5538], ["Ca", 0.2533, 0.5217, 0.7006], ["O", 0.5809, 0.7767, 0.6422], ["Ca", 0.5164, 0.7238, 0.8609], ["O", 0.3875, 0.9115, 0.7268], ["O", 0.0965, 0.0349, 0.6445], ["O", 0.2696, 0.7986, 0.622], ["O", 0.566, 0.4897, 0.4887], ["La", 0.6512, 0.9931, 0.6516], ["O", 0.7838, 0.427, 0.8143], ["O", 0.2871, 0.5826, 0.4832], ["La", 0.7349, 0.7657, 0.9321], ["O", 0.0415, 0.2222, 0.9641], ["Ca", 0.4901, 0.3805, 0.7409], ["Ca", 0.487, 0.8052, 0.583], ["O", 0.2987, 0.261, 0.592], ["La", 0.0375, 0.0196, 0.4847], ["O", 0.8767, 0.3725, 0.9868], ["Ca", 0.0648, 0.1105, 0.8527], ["O", 0.8249, 0.9479, 0.4875], ["O", 0.5722, 0.2018, 0.727], ["O", 0.674, 0.4513, 0.7211], ["O", 0.5181, 0.713, 0.9605], ["Ca", 0.012, 0.0614, 0.7046], ["La", 0.5146, 0.4838, 0.9381], ["Ca", 0.1293, 0.2935, 0.7528], ["O", 0.6763, 0.2127, 0.6395], ["O", 0.2763, 0.7481, 0.7866], ["O", 0.0645, 0.2759, 0.8134], ["O", 0.2786, 0.473, 0.9581], ["Ca", 0.7011, 0.0304, 0.4424], ["Ca", 0.2558, 0.7925, 0.4655], ["O", 0.8824, 0.5853, 0.4788], ["Ca", 0.2697, 0.0102, 0.6077], ["Ca", 0.9966, 0.013, 0.9493], ["Ca", 0.6207, 0.6141, 0.6846], ["Ca", 0.2746, 0.3308, 0.8461], ["Ca", 0.0542, 0.2277, 0.5496], ["O", 0.8809, 0.8795, 0.3866], ["O", 0.4879, 0.0147, 0.5741], ["O", 0.5344, 0.528, 0.4088], ["Ca", 0.7834, 0.7429, 0.6029], ["O", 0.2131, 0.1987, 0.8862], ["O", 0.9324, 0.2381, 0.7343], ["O", 0.5797, 0.8875, 0.8984], ["O", 0.6412, 0.5886, 0.8885], ["O", 0.9406, 0.8163, 0.5665], ["O", 0.0084, 0.0627, 0.4145], ["Ca", 0.9872, 0.5373, 0.6091], ["O", 0.4429, 0.5678, 0.5672], ["O", 0.185, 0.7358, 0.4095], ["O", 0.0448, 0.502, 0.4128], ["O", 0.9198, 0.668, 0.8017], ["O", 0.2402, 0.2482, 0.4135], ["O", 0.8261, 0.8092, 0.877], ["Ca", 0.3967, 0.8808, 0.9263], ["Ca", 0.1383, 0.7999, 0.5497], ["Ca", 0.0355, 0.2756, 0.4292], ["O", 0.8108, 0.0151, 0.6923], ["O", 0.4269, 0.6288, 0.7075], ["O", 0.7262, 0.2284, 0.4177], ["Ca", 0.2514, 0.2328, 0.9432], ["O", 0.1208, 0.5828, 0.561], ["O", 0.76, 0.7041, 0.413], ["Ca", 0.8621, 0.2353, 0.7946], ["O", 0.6519, 0.7494, 0.5448], ["La", 0.1689, 0.2891, 0.6402], ["O", 0.3077, 0.3286, 0.7027], ["O", 0.9249, 0.1195, 0.9006], ["Ca", 0.2288, 0.5605, 0.9009], ["O", 0.7527, 0.9525, 0.602], ["O", 0.3242, 0.7444, 0.888], ["O", 0.0662, 0.7758, 0.4885], ["O", 0.0531, 0.8448, 0.7211], ["O", 0.9571, 0.7968, 0.9617], ["La", 0.8862, 0.3314, 0.9149], ["O", 0.1578, 0.5048, 0.7561], ["O", 0.8173, 0.065, 0.827], ["Ca", 0.713, 0.5362, 0.445], ["Ca", 0.089, 0.8207, 0.6573], ["Ca", 0.6446, 0.5255, 0.5533], ["O", 0.3778, 0.8732, 0.99], ["Ca", 0.4602, 0.6634, 0.5133], ["O", 0.2257, 0.0199, 0.9595], ["Ca", 0.0179, 0.4734, 0.8218], ["O", 0.0005, 0.3193, 0.606], ["O", 0.6843, 0.7299, 0.7312], ["O", 0.7899, 0.5178, 0.5939], ["Ca", 0.9532, 0.0033, 0.5934], ["Ca", 0.0791, 0.557, 0.5017], ["O", 0.4565, 0.2826, 0.9625], ["O", 0.779, 0.9793, 0.957], ["La", 0.3836, 0.1164, 0.7092], ["O", 0.1991, 0.5436, 0.841], ["Ca", 0.1932, 0.7662, 0.8416], ["Ca", 0.5982, 0.2774, 0.4978], ["Ca", 0.361, 0.022, 0.5244], ["Ca", 0.7876, 0.2997, 0.5931], ["Ca", 0.0793, 0.6885, 0.7625], ["Ca", 0.2077, 0.9308, 0.7633], ["O", 0.9675, 0.487, 0.8839], ["O", 0.4268, 0.3644, 0.802], ["O", 0.5489, 0.6195, 0.8058], ["O", 0.2494, 0.9945, 0.4724], ["Ca", 0.8528, 0.7565, 0.5129], ["La", 0.7479, 0.2589, 0.7003], ["Ca", 0.8253, 0.61, 0.8578], ["Ca", 0.9793, 0.6961, 0.4317], ["O", 0.3811, 0.3849, 0.3783]]}, "definitions": "The barrier for holes is the channel's valence edge less the insulator's, and that for electrons is the insulator's conduction edge less the channel's. By our own rule, the glass's valence edge passes over one filled level for every 20 anions, which in oxides usually puts it 0.2 to 0.7 eV under the highest, and with nitrogen can put it further. Its conduction edge passes over up to as many empty levels that are spread over fewer than ten atoms.", "run_times": ["r²SCAN and HSE06 on the channel's crystal in our DFT code (8 atoms): 26 s on 16 vCPUs (Intel Xeon).", "melt, quench and vibrations of the glass with PET-MAD, 6 runs (105 atoms): 1,251 to 3,013 s each on 4 vCPUs (AMD EPYC, Intel Xeon).", "r²SCAN relaxation of the glass in our DFT code, 6 runs (105 atoms): 116 to 1,186 s each on 16 vCPUs (AMD EPYC, Intel Xeon).", "levels of the glass in our DFT code, once with HSE06 and twice with dielectric-dependent PBE0, 6 runs (105 atoms): 296 to 961 s each on 16 vCPUs (AMD EPYC, Intel Xeon).", "melt and quench of the insulator on the channel with PET-MAD, 10 runs (230 atoms): 523 to 1,324 s each on 16 vCPUs (AMD EPYC, Intel Xeon).", "r²SCAN relaxation of the stack in our DFT code, 10 runs (230 atoms): 202 to 426 s each on 16 vCPUs (AMD EPYC, Intel Xeon)."]}